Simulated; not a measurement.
{"formula": "HgZnTe2", "space_group": "Cm", "property": "Seebeck coefficient against doping and temperature", "of": {"carriers": "electrons"}, "method": {"name": "Boltzmann equation at a constant relaxation time, on r²SCAN's bands with spin–orbit coupling and without rVV10", "program": "The DFT code and BoltzTraP2 26.3.1", "known_error": "In our tests on 18 doped crystals with gaps under 1 eV in r²SCAN, it missed 76 measured coefficients by 24 μV/K in the median, and nine in ten by under 100."}, "notes": ["BoltzTraP2 interpolated the bands from 227 k-points that symmetry leaves distinct, and misses further points near the edges by about 1 meV.", "The undoped values hang on the gap, and the coefficient above all on the assumption that electrons and holes have the same relaxation time. At 300 K they hold only for a perfect crystal, since a real one's defects can outnumber so few carriers.", "Each mass is that of one parabolic band with as many electrons and the same conductivity or Seebeck coefficient. Those are of the electrons alone, and count the undoped crystal's own among them.", "The values without an axis are for grains of all orientations side by side. In so low a symmetry the axes are the conductivity's principal ones, which are found anew at each doping and temperature.", "While one sign of carrier conducts, the coefficient depends on how the relaxation time changes with energy, and not on its length. The second set of values has scattering in proportion to the density of states, which in doped crystals missed measurements by more, nearly always falling short, and sometimes had the wrong sign.", "Doping only moves the Fermi level in the static crystal's bands, which is crude at 10²¹ per cm³. Phonon drag and polarons are left out, and whether the crystal can be so doped or so heated isn't calculated.", "The remaining notes are on the crystal's structure and ground state.", "The ground state's two gaps alone don't show whether spin–orbit coupling has inverted the bands.", "Without spin–orbit coupling, a narrow gap in r²SCAN+rVV10 of a compound of Sb, Te, Hg or Tl can be too wide as well as too narrow.", "With spin–orbit coupling a gap in r²SCAN+rVV10 is usually too narrow, unless the bands are inverted, so it needn't be nearer the real one than the gap without."], "caution": "Some of these results are doubtful; see the notes after them.", "structure": {"cell": {"a": 14.747, "b": 4.436, "c": 7.739, "beta": 99.67}, "sites": [["Hg", "2a", 0, 0, 0], ["Hg", "2a", 0.2449, 0, 0.7335], ["Zn", "2a", 0.4938, 0, 0.4837], ["Zn", "2a", 0.7486, 0, 0.2426], ["Te", "2a", 0.194, 0, 0.0683], ["Te", "2a", 0.4384, 0, 0.7892], ["Te", "2a", 0.6747, 0, 0.5302], ["Te", "2a", 0.9301, 0, 0.3169]], "relaxed_in": "r²SCAN+rVV10", "starting_structure": "a calculated one from the Alexandria database"}, "values": {"net_doping_per_cm3": [1e+18, 1e+19, 1e+20, 1e+21], "seebeck_coefficient_microvolt_per_K": {"300 K": [-121, -42, null, null], "600 K": [-202, -84, null, null], "900 K": [-176, -124, null, null]}, "seebeck_coefficient_with_scattering_by_density_of_states_microvolt_per_K": {"300 K": [-64, -5, null, null], "600 K": [-130, -18, null, null], "900 K": [-141, -39, null, null]}, "seebeck_coefficient_by_axis_microvolt_per_K": {"best conducting": {"300 K": [-120, -41, null, null], "600 K": [-199, -82, null, null], "900 K": [-165, -123, null, null]}, "second": {"300 K": [-122, -42, null, null], "600 K": [-203, -84, null, null], "900 K": [-185, -125, null, null]}, "third": {"300 K": [-122, -42, null, null], "600 K": [-203, -84, null, null], "900 K": [-178, -124, null, null]}}, "conductivity_over_relaxation_time_1e18_per_ohm_m_s": {"300 K": [0.49, 3.0, null, null], "600 K": [0.43, 2.9, null, null], "900 K": [0.64, 2.6, null, null]}, "conductivity_over_relaxation_time_by_axis_1e18_per_ohm_m_s": {"best conducting": {"300 K": [0.52, 3.1, null, null], "600 K": [0.45, 3.0, null, null], "900 K": [0.67, 2.7, null, null]}, "second": {"300 K": [0.5, 3.1, null, null], "600 K": [0.43, 2.9, null, null], "900 K": [0.64, 2.7, null, null]}, "third": {"300 K": [0.46, 2.9, null, null], "600 K": [0.4, 2.7, null, null], "900 K": [0.6, 2.5, null, null]}}, "undoped_seebeck_coefficient_microvolt_per_K": {"300 K": -419, "600 K": -218, "900 K": -148}, "undoped_seebeck_coefficient_with_scattering_by_density_of_states_microvolt_per_K": {"300 K": -523, "600 K": -252, "900 K": -167}, "undoped_seebeck_coefficient_by_axis_microvolt_per_K": {"best conducting": {"300 K": -337, "600 K": -190, "900 K": -130}, "second": {"300 K": -486, "600 K": -241, "900 K": -162}, "third": {"300 K": -453, "600 K": -224, "900 K": -153}}, "undoped_conductivity_over_relaxation_time_1e18_per_ohm_m_s": {"300 K": 0.0016, "600 K": 0.1, "900 K": 0.48}, "undoped_conductivity_over_relaxation_time_by_axis_1e18_per_ohm_m_s": {"best conducting": {"300 K": 0.0019, "600 K": 0.11, "900 K": 0.52}, "second": {"300 K": 0.0016, "600 K": 0.1, "900 K": 0.48}, "third": {"300 K": 0.0015, "600 K": 0.094, "900 K": 0.45}}, "undoped_carriers_of_each_sign_per_cm3": {"300 K": 2500000000000000.0, "600 K": 2e+17, "900 K": 1.2e+18}, "fermi_level_above_the_conduction_band_bottom_eV": {"300 K": [0.07, 0.26, null, null], "600 K": [0.03, 0.24, null, null], "900 K": [0.02, 0.22, null, null]}, "conductivity_mass_in_electron_masses": {"300 K": [0.057, 0.093, null, null], "600 K": [0.068, 0.099, null, null], "900 K": [0.084, 0.11, null, null]}, "seebeck_mass_in_electron_masses": {"300 K": [0.046, 0.065, null, null], "600 K": [0.052, 0.068, null, null], "900 K": [0.061, 0.074, null, null]}, "highest_power_factor_over_relaxation_time_1e10_W_per_m_K2_s": {"300 K": 0.73, "600 K": 2.1, "900 K": 5.2}, "doping_at_that_power_factor_per_cm3": {"300 K": 9e+17, "600 K": 4e+18, "900 K": 5e+19}, "seebeck_coefficient_at_that_power_factor_microvolt_per_K": {"300 K": -130, "600 K": -122, "900 K": -78}, "with_a_coefficient_of_at_least_100_microvolt_per_K": {"highest_power_factor_over_relaxation_time_1e10_W_per_m_K2_s": {"900 K": 4.2}, "doping_at_that_power_factor_per_cm3": {"900 K": 2e+19}, "seebeck_coefficient_at_that_power_factor_microvolt_per_K": {"900 K": -101}}, "gap_of_these_bands_eV": 0.31}, "ground_state": {"method": "r²SCAN+rVV10", "program": "dft", "energy_above_hull_meV_per_atom": 8, "magnetic_order": "none"}, "notes_on_the_results": {"notes": ["The undoped crystal's own electrons and holes change the coefficient by 10 μV/K or more up to 10¹⁸ per cm³ at 900 K, and the second set's often at heavier doping and lower temperature too. Those values hang on the gap, and on giving electrons and holes the same relaxation time. r²SCAN usually makes a gap too narrow. HSE06 gives these bands a gap of 0.72 eV.", "The bands have a gap of 0.31 eV, against a gap of 0.54 eV without spin–orbit coupling.", "Within 0.3 eV of their bottom, the conduction bands have minima at Γ (one valley).", "A null Seebeck coefficient at one doping is where the Fermi level would lie over 0.5 eV beyond the gap, which wasn't calculated.", "The highest power factor is sought among the dopings of 10¹⁷ to 10²¹ per cm³ that give the coefficient the carriers' own sign, and leave the Fermi level within 0.5 eV of the gap. At 900 K it is still rising at one of those limits. At 900 K its coefficient is under 100 μV/K in size, so the carriers' own conduction of heat would leave a poor thermoelectric."]}, "run_times": {"this_property": ["r²SCAN single point, 2 runs (8 atoms): 12 s (36 k-points) and 31 s (160 k-points) on 4 vCPUs (AMD EPYC).", "r²SCAN single point with band energies (8 atoms, 96 k-points, bands at 141 k-points): 16 s on 16 vCPUs (AMD EPYC).", "r²SCAN single point with band energies, 2 runs (8 atoms, 96 k-points): 24 s (bands at 5 k-points) and 25 s (bands at 11 k-points) on 4 vCPUs (AMD EPYC).", "r²SCAN+SOC single point with band energies, 4 runs (8 atoms, 80 k-points): from 44 s (bands at 22 k-points) to 1.9 min (bands at 100 k-points) on 16 vCPUs (Intel Xeon), summing to 4.9 min.", "BoltzTraP2, band interpolation and Boltzmann transport (8 atoms, 12 bands, 227 irreducible k-points): 21 s on 4 vCPUs (AMD EPYC).", "BoltzTraP2, band interpolation and search for valleys (8 atoms, 12 bands, 227 irreducible k-points): 14 s on 4 vCPUs (AMD EPYC).", "Together these used 92 vCPU-minutes."]}}